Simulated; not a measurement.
{"formula": "MgAu2In", "space_group": "Fm-3m", "property": "orbital make-up of the electronic states", "method": {"name": "r²SCAN, with Löwdin's projections of the states", "program": "our DFT code", "known_error": "In our tests on 61 crystals, our DFT code and VASP agreed within 0.05 eV on a centre and 1 point on a share nine times in ten, but another choice of orbitals often changes a share by 10 to 60% of itself, and typically moves a centre by 0.1 eV, or by 0.3 for an early metal's d and 0.7 for a metal's p."}, "notes": ["Our DFT code projects the states on free atoms' orbitals, made orthogonal by Löwdin's method, and our own script averages over energy, so counts and shares are approximate.", "A shell's centre is the mean energy of the middle 80% of its filled states, over all its element's atoms, and its marks are the means around their 10% and 90% points. Its count includes its share of the bonds, so a formally empty shell has one too.", "Energies are from the Fermi level, and states are counted down to −12 eV, or −17 for In 5s and In 5p. A shell may have gaps between its marks, so its centre is a mean and needn't be a level. Weight in a distant band can pull a mark far out, and the centre too.", "Densities of states are of both spins, and are converged to about 5%, except beside narrow peaks and in dips. Those at the Fermi level are averaged over about 0.1 eV, so beside a steep edge they take in its tail.", "These states are calculated without spin–orbit coupling, which would split Au 5d and In 5p."], "caution": "Some of these results are doubtful; see the notes after them.", "values": {"filled_shells": {"Au 5d": {"electrons_per_atom": 9.7, "centre_eV": -5.15, "lower_mark_eV": -6.2, "upper_mark_eV": -3.9}, "In 5s": {"electrons_per_atom": 1.4, "centre_eV": -6.29, "lower_mark_eV": -9.1, "upper_mark_eV": -1.2}, "In 5p": {"electrons_per_atom": 2.9, "centre_eV": -3.87, "lower_mark_eV": -7.2, "upper_mark_eV": -0.7}}, "states_at_the_fermi_level_per_eV_per_atom": 0.25, "mean_states_per_eV_per_atom_in_ranges_from_the_fermi_level": {"−1.5 to 0 eV": 0.27, "−0.3 to 0 eV": 0.26, "0 to 0.3 eV": 0.26, "0 to 1.5 eV": 0.27}, "shares_at_the_fermi_level_percent": {"In 5p": 38, "Au 5d": 11, "In 5s": 10, "the rest": 40}, "states_at_the_fermi_level_per_eV_per_atom_of_its_element": {"Au 5d": 0.058, "In 5s": 0.1, "In 5p": 0.39}}, "structure": {"cell": {"a": 6.683}, "sites": [["Mg", "4a", 0, 0, 0], ["Au", "8c", 0.25, 0.25, 0.25], ["In", "4b", 0.5, 0.5, 0.5]], "relaxed_in": "r²SCAN", "starting_structure": "a calculated one from the Alexandria database"}, "ground_state": {"method": "r²SCAN", "program": "our DFT code", "energy_above_hull_meV_per_atom": 40, "magnetic_order": "none"}, "notes_on_the_results": {"notes": ["Within 1.5 eV of the Fermi level the density of states, per eV and atom and averaged over about 0.1 eV, is highest (0.31) at the upper end of that range. Within 1.5 eV of the Fermi level it is lowest (0.25) at the Fermi level.", "The rest of the states lies in shells that aren't named, such as most elements' outer s, or in no orbital, as between the atoms. At the Fermi level it is so large that the named shells are a poor description. Most metals' empty p shells aren't projected on, so their neighbours' counts and shares take in part of that weight.", "The remaining notes are on the crystal's structure and ground state.", "Another structure of this formula, one built by analogy with a form of MgAu₂Ga, in space group P6_3/mmc, lies 10 meV per atom below the crystal."]}, "run_times": {"this_property": ["Our DFT code, r²SCAN single point with density of states (4 atoms, 9×9×9 k-mesh, 17×17×17 k-mesh for the density of states): 14 s on 4 vCPUs (Intel Xeon)."]}}